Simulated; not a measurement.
{"material": "amorphous Si₇₃C₁₄H₁₃ at 2.281 g/cm³", "nominal_atomic_percent": {"C": 14.0, "H": 13.0, "Si": 73.0}, "how_its_cells_were_made": "Learned potentials (NEPs) cooled 6 melts of about 108 atoms (starting temperature 2700 to 3200 K) at 6.4 to 370 K/ps, at the stated density. Of several coolings of each, the amorphous one of lowest energy was annealed by the learned potential PET-MAD. The amorphous ones were 1 from NEP89 and 5 from the NEP fitted to PBEsol. VASP, in r²SCAN+rVV10 without spin, then relaxed each glass's atoms at 0 K. Springs hindered gas molecules from forming while it was hot. The density is an input. So fast a quench leaves far more dangling bonds than a real film has, and the composition may really crystallise or unmix.", "cell": "Number 2 of 6. One cell's values scatter about the glass's.", "atoms_in_the_cell": {"C": 15, "H": 14, "Si": 79}, "structure": {"method": "A learned potential's quench, last relaxed in r²SCAN+rVV10 by our DFT code.", "cubic_cell_side_angstrom": 12.066, "positions_angstrom": {"C": [[12.04, 1.18, 11.58], [1.91, 1.95, 2.01], [0.97, 0.79, 7.41], [0.83, 10.21, 11.48], [2.87, 11.09, 1.5], [2.03, 11.97, 4.46], [11.49, 2.49, 2.55], [11.42, 0.16, 4.93], [0.88, 4.06, 0.1], [9.18, 1.09, 2.91], [1.12, 8.62, 2.07], [0.02, 11.6, 2.11], [1.65, 4.86, 3.1], [1.25, 2.75, 5.13], [3.42, 8.55, 11.93]], "H": [[7.55, 5.69, 6.29], [6.81, 5.06, 9.99], [5.48, 5.59, 7.98], [6.38, 7.34, 5.65], [10.61, 9.4, 2.88], [6.2, 6.93, 10.96], [0.97, 6.58, 8.58], [8.17, 2.12, 0.51], [2.23, 7.91, 8.39], [8.36, 1.83, 7.59], [11.38, 8.11, 0.03], [8.97, 3.78, 2.01], [6.69, 4.12, 4.7], [10.39, 11.09, 0.14]], "Si": [[9.4, 4.37, 8.69], [3.99, 5.51, 8.13], [7.96, 1.39, 4.32], [6.97, 9.21, 8.1], [5.02, 6.44, 1.62], [11.95, 7.31, 1.48], [3.64, 3.27, 7.66], [4.44, 6.77, 3.85], [12.02, 9.88, 2.86], [8.08, 11.88, 5.97], [6.13, 1.33, 2.88], [3.72, 0.29, 5.21], [9.72, 3.89, 10.95], [1.72, 11.23, 7.94], [3.23, 7.53, 7.34], [1.66, 1.33, 10.62], [0.62, 10.74, 4.84], [4.65, 9.2, 8.15], [6.37, 4.64, 0.95], [11.83, 8.86, 10.71], [5.79, 4.24, 10.72], [5.41, 0.39, 8.92], [7.64, 3.13, 7.77], [1.83, 7.78, 5.49], [8.48, 8.07, 9.45], [7.25, 9.16, 0.61], [11.26, 1.3, 8.02], [7.41, 8.37, 5.97], [5.43, 11.38, 3.87], [10.29, 11.92, 6.39], [0.89, 1.03, 5.54], [5.09, 3.34, 2.45], [2.67, 8.31, 3.39], [7.41, 10.12, 4.43], [7.43, 11.54, 8.22], [7.71, 4.29, 5.79], [11.71, 3.63, 8.28], [8.58, 5.44, 0.56], [0.74, 5.84, 4.58], [3.7, 5.23, 10.42], [7.94, 0.97, 1.45], [1.36, 5.49, 1.27], [3.69, 0.18, 0.26], [9.68, 7.69, 6.17], [5.02, 8.68, 1.01], [3.19, 2.81, 5.39], [11.81, 11.53, 0.27], [9.78, 2.96, 2.96], [0.74, 9.47, 6.73], [3.94, 9.6, 10.42], [11.94, 6.73, 9.57], [10.05, 9.77, 9.52], [10.58, 9.68, 7.19], [9.9, 4.14, 4.98], [10.49, 6.36, 4.31], [2.52, 3.45, 11.4], [10.55, 1.51, 10.38], [7.6, 7.26, 11.39], [3.2, 6.65, 0.13], [0.09, 4.02, 5.97], [3.97, 11.37, 7.4], [9.86, 6.61, 8.29], [7.58, 11.32, 11.89], [5.61, 2.68, 8.89], [5.37, 11.4, 11.01], [11.0, 0.68, 3.14], [0.37, 2.41, 0.92], [3.5, 2.34, 1.11], [2.04, 9.56, 0.7], [1.06, 3.07, 3.29], [4.05, 10.07, 2.6], [3.52, 4.62, 3.77], [7.91, 8.55, 2.72], [11.88, 4.63, 10.67], [8.98, 11.78, 10.05], [1.77, 0.15, 2.57], [1.67, 2.21, 8.44], [2.01, 11.01, 10.25], [9.66, 7.01, 2.21]]}}, "density": {"method": "It's an input.", "g_per_cm3": 2.28}, "pressure": {"method": "The static pressure at that density, in r²SCAN+rVV10 by our DFT code.", "known_error": "It was within 1.5 GPa of VASP's in 19 films. It depends on the quench, and isn't a prediction of a deposited film's stress.", "gpa": -0.2}, "thermal_conductivity": {"method": "Calculated by the harmonic theory of Allen and Feldman, in r²SCAN+rVV10 without spin, by our plane-wave PAW DFT code. That relaxed the cell's atoms again at its volume, to 0.003 eV/Å, and found its force constants by perturbation theory, at 500 eV and the k-point (¼, ¼, ¼). They were interpolated to 4×4×4 wavevectors. The long-ranged forces of the Born charges are left out in this cell, where the filled and empty levels at that k-point, which may be a defect's, lie within 0.5 eV, and the levels there are smeared by 0.05 eV. A mode's diffusivity sums its couplings to the others by the heat flux, and we gave that sum's delta function a Gaussian's standard deviation of 1.2 meV, which is four spacings of the lower half of the modes. The modes have Bose–Einstein statistics, and the structure is frozen at every temperature. Anharmonicity, the long free paths of sound waves, any electrons' heat and a film's interfaces are left out.", "known_error": "It failed its check, and can read far too low. For 17 films of silicon nitride, silicon and carbon at room temperature, it gave a median 0.7 of the measured value, and 0.4 to 1.0 for eight in ten. It told them apart no better than one constant does. Hydrogenated silicon came out at a third of the measured value, and a bulk diamond-like carbon at under a tenth. Three carbon films read 0.8 to 1.5 at room temperature, and 0.4 to 0.9 at 100 K.", "cautions": ["Some of these results are doubtful; see the notes after them."], "at_300_k_w_per_m_k": 0.673, "along_x_y_and_z_at_300_k_w_per_m_k": [0.543, 0.748, 0.729], "by_temperature_w_per_m_k": {"100 K": 0.373, "150 K": 0.508, "200 K": 0.59, "250 K": 0.641, "300 K": 0.673, "400 K": 0.71, "500 K": 0.729, "600 K": 0.74}, "notes_on_the_results": {"cautions": ["In this cell, halving or doubling the Gaussian changes the value at 100 K by 14%."]}}, "run_times": ["r²SCAN+rVV10 relaxation, perturbation theory and Allen–Feldman sums in our DFT code (108 atoms): 699 s on 16 vCPUs (AMD EPYC)."]}